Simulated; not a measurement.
{"formula": "RbPuSnCl6", "space_group": "P312", "property": "relaxed structure and formation energy", "method": {"name": "r²SCAN+U (U = 1 eV on Pu)", "program": "dft", "known_error": "On 18 oxides and halides of Np and Pu in our tests, each left out of the fit of its elements' energies, it missed measured formation enthalpies by 0.04 eV per atom on average, but, partly against estimated enthalpies, it put some halides 0.05 to 0.27 too low."}, "notes": ["A learned potential took the relaxation's first steps, and DFT finished it. No distortion of lower symmetry was looked for, except any that an order of spins or orbitals brings, so the crystal may be unstable against one.", "The values with spin–orbit coupling rest on a further run, with no atom moved and the spins started along c. All the others leave it out.", "The hull is built from a list of measured and predicted phases of these elements, in the same method. Most of those were relaxed by a learned potential and then loosely by DFT, which in a few left the potential's cell as it was.", "The energies of the metals with a U, and of O₂, F₂ and Cl₂, each have a shift that is fitted to measured formation enthalpies.", "The density takes Pu's mass number as 244.", "The formation energy is relative to bcc Rb, Pu's fitted energy, grey Sn and Cl₂'s fitted energy.", "Our list of phases has no other structure of this formula, so none was compared.", "The moments on plutonium are the spins alone, without the orbital moment, which opposes the spin and is usually as large or larger. The real moments on plutonium, and their order, may be quite different, or they may vanish. With five 5f electrons plutonium's real moment is about 1 μB at most, and with six it is zero, so a larger spin here doesn't mean a larger real moment.", "Plutonium has no stable isotope, so this crystal is radioactive.", "The formation energy isn't corrected for spin–orbit coupling.", "In our tests on NpO₂ and PuO₂, the gap in r²SCAN+U was 0.9 to 1.4 eV too narrow (against the measured gaps in McCleskey et al., J. Appl. Phys. 113, 013515, 2013).", "With spin–orbit coupling a gap in r²SCAN+U is usually too narrow, so it needn't be nearer the real one than the gap without.", "r²SCAN+U can choose the wrong magnetic order, or give one to a crystal that really has none."], "caution": "Some of these results are doubtful; see the notes after them.", "values": {"formation_energy_eV_per_atom": -1.959, "energy_above_hull_meV_per_atom": 39, "band_gap_eV": 2.05, "gap_is_direct": true, "least_direct_gap_eV": 2.05, "density_g_per_cm3": 3.4, "volume_Å3_per_atom": 35.86, "magnetic_order": "ferromagnetic", "kind_of_order_is_decided_in_this_method": false, "net_moment_μB_per_formula_unit": 5.0, "band_gap_with_spin_orbit_eV": 1.88, "dimensions_of_bonding": 3, "is_polar": false, "nearest_neighbours_Å": {"Pu–Cl": 2.74, "Sn–Cl": 2.85, "Rb–Cl": 3.32}, "neighbours": {"Rb": "6 Cl at 3.32 Å [RbCl₆ octahedron]", "Pu": "6 Cl at 2.74 Å [PuCl₆ octahedron, angles 83 to 94°]", "Sn": "6 Cl at 2.85 Å [SnCl₆ octahedron, angles 79 to 94°]", "Cl": "1 Pu at 2.74 Å, 1 Sn at 2.85 Å and 1 Rb at 3.32 Å"}, "lowest_mixture_of_other_formulas": [{"formula": "RbSn2Cl5", "space_group": "I4/mcm", "share_of_atoms": 0.444, "formation_energy_eV_per_atom": -1.444, "structure_is_by_analogy": true}, {"formula": "PuCl3", "space_group": "P6_3/m", "share_of_atoms": 0.333, "formation_energy_eV_per_atom": -2.461, "structure_is_from": "the Materials Project"}, {"formula": "Rb2PuCl5", "space_group": "Pnma", "share_of_atoms": 0.222, "formation_energy_eV_per_atom": -2.41, "structure_is_from": "the Materials Project"}], "energy_above_that_mixture_meV_per_atom": 39}, "structure": {"cell": {"a": 7.368, "c": 6.865}, "sites": [["Rb", "1a", 0, 0, 0], ["Pu", "1d", "1/3", "2/3", 0.5], ["Sn", "1f", "2/3", "1/3", 0.5], ["Cl", "6l", 0.0108, 0.3739, 0.2773]], "relaxed_in": "r²SCAN+U (U = 1 eV on Pu)", "before_relaxation": {"source": "a calculated one from the Alexandria database", "space_group": "P312", "cell": {"a": 7.405, "c": 7.024}, "sites": [["Rb", "1a", 0, 0, 0], ["Pu", "1d", "1/3", "2/3", 0.5], ["Sn", "1f", "2/3", "1/3", 0.5], ["Cl", "6l", 0.0131, 0.3751, 0.2833]]}}, "notes_on_the_results": {"notes": ["The lowest orders that were compared lie within 1 meV per magnetic atom of each other, so in this method the crystal would order only below about 10 K, if at all, unless other pairs of spins couple more strongly.", "Through its 6 Cl, Pu shares edges with 3 Sn. Through its 6 Cl, Sn shares edges with 3 Pu. That count leaves out Rb.", "The magnetic order is undecided, since the lowest states are too close to rank with confidence.", "An order of the f orbitals strains the crystal by up to 0.7% and shifts atoms by up to 0.05 Å, which is averaged out in the structure that is given. Before that averaging, Pu has 6 Cl (2 at 2.72, 2 at 2.74 and 2 at 2.76 Å).", "Occupations of the f shells' natural orbitals, out of 1 for each spin, with U = 1 eV on Pu: Pu, majority 1.00, 0.99 × 4, 0.07 × 2 and minority 0.04 × 2, 0.03, 0.02, 0.01 × 2, 0.00. These 5f orbitals are found without spin–orbit coupling, which would mix them, so the real states are combinations of them.", "The electrons with a U may settle in several states, and this is the lowest that a search found in this cell. The orbitals with a U have less symmetry than the starting structure, and the atoms were free to follow.", "The band gap is direct, at a point near k = (0.51, −0.24, 0.09). Both edges of the gap belong to the majority spin. The valence bands are as high at M, to within 0.01 eV. The conduction bands are as low at M, to within 0.01 eV. Here k is in the reciprocal axes of the conventional cell."]}, "run_times": {"relaxation_and_ground_state": ["The learned potential PET-OMat, first guess at the structure, which DFT may not use (9 atoms): 9 s on 4 vCPUs (AMD EPYC).", "r²SCAN+U single point, 18 runs (spin-polarised): from 28 s (9 atoms, 16 k-points, light settings) to 8.6 min (9 atoms, 36 k-points) on 4 vCPUs, summing to 33 min.", "r²SCAN+U single point, 2 runs (18 atoms, spin-polarised, light settings): 22 s (18 k-points) and 23 s (24 k-points) on 16 vCPUs (Intel Xeon).", "r²SCAN+U search for the lowest filling of the orbitals, 3 runs (9 atoms, spin-polarised, light settings): from 23 s to 2.4 min (both of those: 8 k-points) on 4 vCPUs, summing to 4.4 min.", "r²SCAN+U relaxation (9 atoms, 36 k-points, spin-polarised, 16 steps): 17 min on 4 vCPUs (Intel Xeon).", "r²SCAN+U relaxation, 5 runs (spin-polarised): from 59 s (9 atoms, 36 k-points, 3 steps) to 8.0 min (9 atoms, 36 k-points, 15 steps) on 16 vCPUs (Intel Xeon), summing to 16 min.", "r²SCAN+U relaxation, unconverged (9 atoms, 36 k-points, spin-polarised, 30 steps): 13 min on 16 vCPUs (Intel Xeon).", "r²SCAN+U single point with band energies, 2 runs (9 atoms, 120 k-points, spin-polarised): 70 s (bands at 78 k-points) and 80 s (bands at 49 k-points) on 16 vCPUs (Intel Xeon).", "r²SCAN+U single point with band energies (9 atoms, 3×3×3 k-mesh, bands at 19 k-points, spin-polarised): 92 s on 4 vCPUs (Intel Xeon).", "r²SCAN+U+SOC single point with band energies, 2 runs (9 atoms, 3×3×3 k-mesh): 1.7 min (bands at 19 k-points) and 10 min (with a search for the band edges over many further k-points) on 16 vCPUs.", "Together these used 15 vCPU-hours."]}}